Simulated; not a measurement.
{"title": "A matched pair for the selective deposition of Mo: MoOF₄, with Hacac as the inhibitor, on Mo(110) and on SiO₂", "precursor": "MoOF₄ [tetrafluorooxomolybdenum]", "inhibitor": "Hacac [acetylacetone (enol)]", "co-reactant": "H₂ [hydrogen]", "series": ["Selective deposition: each precursor, after Hacac [acetylacetone (enol)], on two surfaces. The first is bare Mo(110), and the second is amorphous SiO₂ with 4.1 OH per nm²", "Selective deposition: MoOF₄ [tetrafluorooxomolybdenum], after each inhibitor, on two surfaces. The first is bare Mo(110), and the second is amorphous SiO₂ with 4.1 OH per nm²"], "method": "Plane-wave PAW DFT, on periodic slabs. Learned potentials quenched any glass and proposed the poses and paths, and r²SCAN+rVV10 refined the lowest, so it gives the structures, bond lengths and charges. The other functionals' energies are single points on those structures, with hybrids only where the slab has a gap. A lower pose or path may exist, and only a few sorts of first reaction were searched. On a layer those were up to three sorts at what is left of the surface, and one attack on the inhibitor.", "known_errors": "Such calculations failed our test of whether they predict a measured selectivity. A kinetic rule, which we fixed beforehand, turned their energies into a call of growth on one surface, on the other, or with no selectivity. It was right for 22 of 50 published cases (44%), where always saying “no selectivity” is right for 25. Of the 25 selective cases it got 6 and had 3 backwards, and it called 9 of the other 25 selective. Where all the functionals agreed it was right for 19 of 38. On 24 further cases it got 11, as does that same guess. This tests the slabs, the energies and that rule together, and says nothing of any one energy's accuracy. The simpler comparisons of rates that are given here weren't tested themselves, and neither they nor the methods' agreement should be read as a forecast of whether or where a film grows. Each surface is one small, ideal patch, which is taken to stay as it is. A rate is that of the most reactive site that was found, however scarce, so a face with few such sites can seem as reactive as one with many. Steps, grain boundaries, dirt, later reactions, the precursor's decomposition in the gas and the growth of nuclei are left out, so a ratio of first steps' rates isn't a film's selectivity. This method's transition states missed our check against measurements: r²SCAN+rVV10 put 18 of 19, mostly of small molecules on silicon and metals, lower against the gas than experiments do, and was off by 0.38 eV on average (76% of their mean size, or 3.7 decades in a rate at 250 °C), and rev-vdW-DF2 by 0.30 eV (59%). A second check judged r²SCAN+rVV10's mean errors by pass marks that we fixed beforehand. Its measurements are mostly of small molecules, and its desorptions mostly of weakly bound ones, near 200 K. The 55 free-energy barriers to desorption from metals were 22% off, mostly too high, which passes, but is no better than guessing one value for all (rev-vdW-DF2 was 30% off, mostly too low, and misses). Without Au and Ag r²SCAN+rVV10's error is 32%, which would miss. The 31 on bare oxides and graphite were 18% off, which passes (rev-vdW-DF2 was 29% off, and misses). The 20 prefactors of desorption were 1.5 decades off, mostly too high, which only just passes, but is no better than guessing one value for all. The 16 free-energy barriers to a first reaction on metals were 26% off, mostly too low, which misses (rev-vdW-DF2 was 26% off, mostly too low, and misses). The 14 free-energy barriers to a layer's decomposition on metals were 51% off, mostly too high, which misses, and is no better than guessing one value for all (rev-vdW-DF2 was 50% off, and misses). The worst was four times too high, in a perfect layer that left its fragments no free site, and 3 more layers gave no value. The 10 chances that a precursor reacts at a collision were 4.2 decades off, too high in 8, which misses, and is no better than guessing one value for all (rev-vdW-DF2 was 4.0 decades off, too high in 8, and misses). About half of those references are our estimates from the dose that saturates a face, whereas the calculation is for its best site. The 12 chances that H₂ or CH₄ reacts at a collision with a metal were 1.6 decades off, too high in 12, which passes (rev-vdW-DF2 was 1.0 decades off, too high in 10, and passes). The 43 full layers' densities were 27% off, which misses. On metals the outcome was right for 42 of 43 molecules that react on heating, and 18 of 27 that leave whole, which misses. Another 5 of its slowest cases hadn't ended. No rate was checked for a precursor of Mo, Ru or Hf, on a native oxide, or for any precursor on a layer. The SiO₂ slab isn't in its lowest form. The values here count from the slab as it was prepared, unless they say otherwise.", "definitions": "Energies are electronic ones, in eV, with no zero-point term. A binding energy, a top and a reaction energy count from the surface and the molecule apart, and are negative where they lie lower. A reaction's top is its highest saddle, or what stands in for one, and its products may lie higher still. Its barrier is that top above the whole molecule's bound state, as it's given. No barrier was searched between that state and the gas or a path's start, so the desorption barrier is taken as the binding's size. A reaction's values are those of the site where its path was followed, and its product may lie lower at another. A table of the fastest reaction's rates takes each method's own fastest at each temperature. But on a layer each reaction's way in from the gas was followed too, and gives the top where it's the harder step. A layer's loss counts from the intact layer, with any co-reactant apart. It's that of one of the better-held molecules, so a weaker one may go sooner, and the last ones later. A method that has no value for it is given r²SCAN+rVV10's in the fates. Those and the uptakes are a freshly dosed layer's, before any co-reactant. A star marks what is bound to the surface, and ·H a molecule or ligand that has taken up a hydrogen.", "rates": {"about": "Rates are by transition-state theory, from each named method's energies on r²SCAN+rVV10's structures, with a value for each temperature. The spread is the range of the methods' logarithms. rev-vdW-DF2 and optB88-vdW are close kin, so their agreement shows little. Gases are ideal, with their translation, rigid rotation, symmetry number and spin. Calculated vibrations are r²SCAN+rVV10's harmonic ones, of the whole molecule and of the surface's light atoms that it engages. A small imaginary one counts as real, and any under 50 cm⁻¹ is raised to that. Vibrations from the clean face are r²SCAN+rVV10's harmonic ones for the same sort of state without the inhibitor, so they leave out any entropy that crowding takes. Estimated vibrations come from a rule of ours, which turns a gas's rigid motions into soft vibrations and is fitted to calculated ones, so their prefactors are only typical ones. On 919 calculated states, most of them outside that fit, it misses the free energy's thermal part by 12% on average (about 13-fold in a rate at 280 °C), and by far more with bulky ligands, so it's shifted to match a like calculated state where there is one. Every site is taken to cover 0.2 nm², to match the calculated one, to ignore its neighbours and to trap each molecule that strikes it while it's empty. Desorption follows from that by detailed balance. “At once” marks a constant over kT/h, about 10¹³ s⁻¹, where this theory fails and no spread is given. A reaction's rate is how fast an unreacted site is converted for good, if that were its only reaction. A product can fall back until its by-product leaves, or until a further step uses it up, which is assumed to take a second. Only the time that a site spends unreacted is counted, so a rate can exceed that step's. A reaction with no barrier, whose product lies below the bound molecule, is taken straight from the gas, with no wait as that molecule, so its rate is an upper limit. A layer's group that leaves as a molecule counts as lost only once it's in the gas. An H atom that splits off an arriving molecule on a metal is assumed not to return. The rate includes the wait for a molecule, so it can't exceed the collisions, and methods that all reach that limit may still differ on the barrier. Tunnelling, other conformers and a weakly bound molecule's free gliding are left out, so the spread isn't the whole error. These are single steps on an ideal face, and not rates of growth.", "celsius": [250, 400, 550], "pressures_Pa": {"precursor": 10, "inhibitor": 100, "co-reactant": 100}}, "surfaces": {"Mo(110)": {"is": "bare Mo(110)", "work_function_eV": {"r²SCAN+rVV10": 4.74}}, "SiO₂": {"is": "amorphous SiO₂ with 4.1 OH per nm²", "note": "This is one patch of 1.5 nm² of one glass, whose sites differ from each other and from other patches'. It has strained small rings, and hollows about 5 Å deep.", "slab's_band_edges_from_the_vacuum_eV": {"r²SCAN+rVV10": {"highest_filled": -8.15, "lowest_empty": -1.93}, "HSE06-D3(BJ)": {"highest_filled": -9.09, "lowest_empty": -1.75}}}}, "precursor_on_the_clean_surfaces": {"Mo(110)": {"cell": "1.12 nm², 64 atoms before the gas, 3×3 k-points and 570 eV", "whole_molecule": "No adsorbed state in which it stays whole is given.", "fastest_reaction_by_r²SCAN+rVV10_at_400_C": {"equation": "MoOF₄ → MoOF₃* + F*", "doubts": ["Some of these results are doubtful; see the notes after them."], "sort": "scission of its Mo–F bond", "bader_charge_of_the_gas's_atoms_at_its_end_e": -2.09, "reaction_energy_eV": {"r²SCAN+rVV10": -4.78, "rev-vdW-DF2": -4.22, "optB88-vdW": -4.32, "spread": "0.56 eV (12%)"}, "vibrations": "calculated", "notes_on_the_results": {"doubts": ["No barrier was found on the path to its product, so its rate is an upper limit.", "Its reaction energy is that of a lower form of the product, to which no way was calculated."]}}, "other_reactions": [{"equation": "MoOF₄ → MoF₄* + O*", "doubts": ["Some of these results are doubtful; see the notes after them."], "r²SCAN+rVV10": {"reaction_energy_eV": -5.01}, "notes_on_the_results": {"doubts": ["Another proposed path, which might be lower, came to nothing in DFT.", "One of its bonds parts where no saddle was located, so its saddle is that of another stage."]}}], "notes_on_the_results": {"doubts": ["No bound state of the whole molecule was found, as the poses that DFT relaxed reacted."]}}, "SiO₂": {"whole_molecule": {"held_by": "1 bond between its Mo and the face's O and 1 hydrogen bond between its F and the face's H", "shortest_distances_Å": {"its Mo to the face's O": 2.35, "its F to the face's H": 1.87}, "its_most_stretched_bond": "Mo–F, by 3%", "bader_charge_of_the_bound_molecule_e": -0.07, "binding_energy_eV": {"r²SCAN+rVV10": -1.06, "rev-vdW-DF2": -0.86, "optB88-vdW": -0.98, "HSE06-D3(BJ)": -0.99, "ωB97M-V": -1.02, "spread": "0.20 eV (19%)"}, "vibrations": "calculated", "desorption": {"log10_prefactor_per_second_at_400_C": 17.1, "log10_rate_constant_per_second": {"r²SCAN+rVV10": [8.1, 10.2, 11.4], "rev-vdW-DF2": [10.1, 11.7, 12.7], "optB88-vdW": [8.9, 10.7, 11.9], "HSE06-D3(BJ)": [10.7, 11.8], "ωB97M-V": [8.5, 10.4, 11.6]}}}, "fastest_reaction_by_r²SCAN+rVV10_at_400_C": {"equation": "O–H* + MoOF₄ → O–MoOF₃* + HF", "sort": "exchange of its F with the face's O–H", "lengths_at_its_top_Å": {"O–H, parting": 1.03, "Mo–O, forming": 2.06}, "reaction_energy_with_the_by_product_in_the_gas_eV": {"r²SCAN+rVV10": -0.51, "rev-vdW-DF2": -0.34, "optB88-vdW": -0.46, "HSE06-D3(BJ)": -0.55, "ωB97M-V": -0.55, "spread": "0.21 eV (41%)"}, "desorption_barrier_of_the_by_product_eV": {"r²SCAN+rVV10": 0.29, "rev-vdW-DF2": 0.25, "optB88-vdW": 0.25, "HSE06-D3(BJ)": 0.2, "ωB97M-V": 0.18, "spread": "0.11 eV (38%)"}, "vibrations": "calculated", "log10_prefactor_per_second_at_400_C": 12.5}, "other_reactions": [{"equation": "O–H* + MoOF₄ → O–MoF₄(OH)*", "r²SCAN+rVV10": {"reaction_energy_eV": -0.4}, "notes_on_the_results": {"doubts": ["At 400 °C its product mostly falls back."]}}, {"equation": "MoOF₄ → MoOF₃* + F*, opening one of the face's Si–O bonds", "r²SCAN+rVV10": {"reaction_energy_eV": -1.48}, "notes_on_the_results": {"doubts": ["At 400 °C its product mostly falls back."]}}]}}, "inhibitor_on_the_clean_surfaces": {"Mo(110)": {"cell": "1.12 nm², 64 atoms before the gas, 3×3 k-points and 540 eV", "whole_molecule": {"held_by": "2 bonds between its O and the face's Mo and 6 bonds between its C and the face's Mo", "shortest_distances_Å": {"its O to the face's Mo": 2.04, "its C to the face's Mo": 2.22}, "its_most_stretched_bond": "C–O, by 10%", "bader_charge_of_the_bound_molecule_e": -1.25, "binding_energy_eV": {"r²SCAN+rVV10": -2.92, "rev-vdW-DF2": -2.55, "optB88-vdW": -2.43, "spread": "0.49 eV (17%)"}, "vibrations": "calculated", "desorption": {"log10_prefactor_per_second_at_400_C": 20.0, "log10_rate_constant_per_second": {"r²SCAN+rVV10": [-8.1, -1.8, 2.1], "rev-vdW-DF2": [-4.5, 1.0, 4.4], "optB88-vdW": [-3.3, 1.9, 5.2], "spread": [4.8, 3.1]}}}, "fastest_reaction_by_r²SCAN+rVV10_at_400_C": {"equation": "Hacac → C₅H₇O₂* + H*, by C–H scission", "doubts": ["Some of these results are doubtful; see the notes after them."], "sort": "scission of one of its C–H bonds", "lengths_at_its_top_Å": {"C–H, parting": 1.49}, "bader_charge_of_the_gas's_atoms_at_its_end_e": -1.76, "vibrations": "calculated", "log10_prefactor_per_second_at_400_C": 13.3, "notes_on_the_results": {"doubts": ["Its reaction energy is that of a lower form of the product, to which no way was calculated."]}}, "other_reactions": [{"equation": "Hacac → acac* + H*, by O–H scission"}]}, "SiO₂": {"whole_molecule": {"held_by": "1 hydrogen bond between its O and the face's H", "shortest_distances_Å": {"its O to the face's H": 1.67}, "bader_charge_of_the_bound_molecule_e": 0.05, "binding_energy_eV": {"r²SCAN+rVV10": -1.15, "rev-vdW-DF2": -1.07, "optB88-vdW": -1.32, "HSE06-D3(BJ)": -1.18, "ωB97M-V": -1.15, "spread": "0.25 eV (22%)"}, "vibrations": "calculated", "desorption": {"log10_prefactor_per_second_at_400_C": 17.9, "log10_rate_constant_per_second": {"r²SCAN+rVV10": [7.9, 10.2, 11.5], "rev-vdW-DF2": [8.7, 10.8, 12.1], "optB88-vdW": [6.3, 8.9, 10.5], "HSE06-D3(BJ)": [7.6, 9.9, 11.4], "ωB97M-V": [7.9, 10.2, 11.6], "spread": [2.4, 1.9, 1.6]}}}, "fastest_reaction_by_r²SCAN+rVV10_at_400_C": {"equation": "OH* + Hacac → acac* + H₂O", "doubts": ["Some of these results are doubtful; see the notes after them."], "sort": "condensation of its O–H with the face's O–H group", "lengths_at_its_top_Å": {"O–H, parting": 1.37, "Si–O, parting": 1.82, "H–O, forming": 1.07, "Si–O, forming": 1.77}, "desorption_barrier_of_the_by_product_eV": {"r²SCAN+rVV10": 0.53, "rev-vdW-DF2": 0.36, "optB88-vdW": 0.45, "HSE06-D3(BJ)": 0.33, "ωB97M-V": 0.49, "spread": "0.20 eV (38%)"}, "vibrations": "calculated", "log10_prefactor_per_second_at_400_C": 11.8, "notes_on_the_results": {"doubts": ["A stretch of its way has no located saddle, and a higher one may lie there."]}}, "other_reactions": [{"equation": "Hacac → acac* + H*, by O–H scission, opening one of the face's Si–O bonds", "notes_on_the_results": {"doubts": ["At 400 °C its product mostly falls back."]}}]}}, "inhibitor_layers": {"Mo(110)": {"form": "a layer of C₅H₇O₂ from Hacac, held by C–Mo and O–Mo bonds (Hacac → C₅H₇O₂* + ½ H₂)", "height_Å": 4.3, "bonds_to_the_face": {"C–Mo": {"for_each_molecule": 4.0, "mean_Å": 2.37}, "O–Mo": {"for_each_molecule": 4.6, "mean_Å": 2.19}}, "share_of_the_face_hidden_from_above": 0.97, "widest_opening_from_above_Å": 0.9, "widest_opening_with_one_missing_Å": 2.8, "energy_of_adding_the_first_eV": {"r²SCAN+rVV10": -3.29, "rev-vdW-DF2": -3.01, "optB88-vdW": -2.99, "spread": "0.30 eV (9%)"}, "loss_by_H₂": {"equation": "C₅H₇O₂* + H₂ → Hacac + H*", "doubts": ["Some of these results are doubtful; see the notes after them."], "reaction_energy_with_the_by_product_in_the_gas_eV": {"r²SCAN+rVV10": 1.3, "rev-vdW-DF2": 1.06, "optB88-vdW": 1.21, "spread": "0.24 eV (18%)"}, "vibrations": "calculated", "log10_rate_per_molecule_per_second": {"rev-vdW-DF2": [-3.8, -2.2], "optB88-vdW": [-4.4, -2.6]}, "notes_on_the_results": {"doubts": ["The layer is crowded, in that its weakest molecule gains 2.1 eV less than a lone one in r²SCAN+rVV10. Any one molecule's loss can relieve that, so a fast loss may only thin the layer."]}}}, "SiO₂": {"doubts": ["Some of these results are doubtful; see the notes after them."], "molecules_in_the_cell": 1, "molecules_per_nm2": 0.7, "height_Å": 4.3, "bonds_to_the_face": {"O–Si": {"for_each_molecule": 2.0, "mean_Å": 1.82}}, "hydrogen_bonds": {"the face's O–H to its O": {"for_each_molecule": 1.0, "mean_Å": 1.97}}, "share_of_the_face_hidden_from_above": 0.24, "widest_opening_from_above_Å": 8.0, "face's_protons_left_in_the_cell": {"O–H": 7}, "energy_of_adding_the_first_eV": {"r²SCAN+rVV10": -1.19, "rev-vdW-DF2": -1.0, "optB88-vdW": -1.19, "HSE06-D3(BJ)": -1.16, "ωB97M-V": -1.25, "spread": "0.25 eV (21%)"}, "notes_on_the_results": {"doubts": ["By r²SCAN+rVV10 this form wouldn't be taken up in 100 s at 100 Pa and then stay for a second, between 100 and 300 °C, so the layer may not form.", "The layer that we call full hides 24% of the face, not counting the face's own groups, and has an opening 8.0 Å wide. One more molecule can be added, and only our criterion on its energy stops the layer there."]}}}, "precursor_on_a_full_layer": {"Mo(110)": {"cell": "1.54 nm², with 158 atoms in the slab and its layer, 2×2 k-points and a cutoff of 570 eV", "doubts": ["Some of these results are doubtful; see the notes after them."], "whole_molecule": {"held_by": "the charge that it has traded with the surface, with no bond or hydrogen bond, going by distances", "shortest_distances_Å": {"its F to an inhibitor's H": 2.22}, "height_of_its_Mo_above_the_undisturbed_layer's_highest_heavy_atom_Å": 2.5, "bader_charge_of_the_bound_molecule_e": -0.75, "binding_energy_eV": {"r²SCAN+rVV10": -1.36, "rev-vdW-DF2": -1.09, "optB88-vdW": -1.27, "spread": "0.27 eV (20%)"}, "vibrations": "estimated", "desorption": {"log10_prefactor_per_second_at_400_C": 15.9, "log10_rate_constant_per_second": {"r²SCAN+rVV10": [6.8, 8.4], "rev-vdW-DF2": [6.7, 10.1], "optB88-vdW": [5.0, 7.5, 9.0]}}}, "notes_on_the_results": {"doubts": ["The bound precursor is partly or wholly an ion, with no bond to the face or the layer. Such ions repel, so this binding holds only for about one to a cell, and doesn't show that they would fill the sites. No hybrid checked that transfer of charge, which semilocal functionals tend to overstate."]}}, "SiO₂": "It wasn't calculated, since this layer isn't shown to stay at any of these temperatures, by any of the methods."}, "precursor_on_a_layer_with_one_molecule_missing": {"Mo(110)": {"cell": "1.54 nm², with 144 atoms in the slab and its layer, 2×2 k-points and a cutoff of 570 eV", "not_searched": ["No further reaction was searched, since in the learned potential the precursor reacts freely with the face itself."], "whole_molecule": {"held_by": "bonding of its Mo to the face's Mo, bonding of its F to the face's Mo, bonding of its O to the face's Mo and bonding of its Mo to an inhibitor's O", "shortest_distances_Å": {"its O to the face's Mo": 2.09, "its F to the face's Mo": 2.02, "its Mo to the face's Mo": 2.67}, "height_of_its_Mo_above_the_undisturbed_layer's_highest_heavy_atom_Å": -0.6, "bader_charge_of_the_bound_molecule_e": -1.62, "binding_energy_eV": {"r²SCAN+rVV10": -3.3, "rev-vdW-DF2": -2.61, "optB88-vdW": -2.79, "spread": "0.69 eV (21%)"}, "vibrations": "estimated", "desorption": {"log10_prefactor_per_second_at_400_C": 17.2, "log10_rate_constant_per_second": {"r²SCAN+rVV10": [-13.5, -6.7, -2.3], "rev-vdW-DF2": [-6.9, -1.5, 1.9], "optB88-vdW": [-8.6, -2.8, 0.8], "spread": [6.6, 5.2]}}}, "fastest_reaction_by_r²SCAN+rVV10_at_400_C": {"equation": "MoOF₄ → MoOF₃* + F*", "doubts": ["Some of these results are doubtful; see the notes after them."], "sort": "scission of its Mo–F bond", "reaction_energy_eV": {"r²SCAN+rVV10": -3.31, "rev-vdW-DF2": -2.66, "optB88-vdW": -2.76, "spread": "0.65 eV (20%)"}, "vibrations": "from the clean face and estimated", "notes_on_the_results": {"doubts": ["No barrier was found on the path to its product, so its rate is an upper limit.", "That nothing hinders its way from the gas is the learned potential's finding alone."]}}}, "SiO₂": "It wasn't calculated, since this layer isn't shown to stay at any of these temperatures, by any of the methods."}, "comparison": {"about": "These are calculated steps on ideal slabs, and no forecast of whether or where a film grows, even where the methods agree. A rule that we built on such steps called 22 of 50 published cases of selective deposition rightly (44%), where always saying “no selectivity” gets 25. What follows comes from the same states as the rates above. The precursor's uptake is how often an empty site gains it for at least a second. Where the bound molecule stays that long, every collision is assumed to count, less any that a calculated saddle before that state turns back. Otherwise it's the collisions times the chance of its likeliest reaction that leaves its central atom there. It has a range where a product can fall back or carry that atom off, or where the whole molecule, if it ignored its neighbours, would fill most sites but leaves within a second, as the further step that uses that state up takes a second or no time. Where r²SCAN+rVV10 has a by-product leave within that second, its calculated exit is the further step, and gives no range. By our own criterion the inhibitor stays where a lone molecule takes the layer's form within 100 s at 100 Pa, and then can't return to the gas within a second. A form that loses an H to a metal, or an acidic one to a bare metallic nitride's N or a metal's adsorbed O (whose hop to the metal is assumed), stays instead unless it's over 0.2 eV uphill in free energy, with that H adsorbed or gone as H₂ at 0.1 Pa, and always where we lack the H's energy. The layer is then taken to be complete, unless heat removes one of its molecules, or takes one over the top of a scission on a metal (other than a β hydrogen's), within a second, which may only thin it, and the precursor then has no rate. Nor has it where a form that wouldn't last crosses such a top, or loses one of two fragments other than H, sooner than it returns to the gas. Otherwise, where no form stays the surface is taken to be clean, though a few molecules may still break there, and where only another form does, whose layer wasn't calculated, the precursor has no rate. A layer is full by our own cut-off on what a further molecule gains, and a missing molecule's site is as it was before the inhibitor came. Further bonds, cross-links and reactions of a molecule's leftover ligands are left out, and only a few sorts of loss were searched. A form that has given off a by-product is assumed not to return, though on a hydroxylated oxide it might, by taking a neighbouring OH's proton.", "the_inhibitor's_fate": {"Mo(110)": {"note": "These leave out its decomposition, which has no calculated rate.", "r²SCAN+rVV10": ["stays unless it decomposes", "stays unless it decomposes", "stays unless it decomposes"], "rev-vdW-DF2": ["stays unless it decomposes", "stays unless it decomposes", "stays but may not fill its layer"], "optB88-vdW": ["stays unless it decomposes", "stays unless it decomposes", "stays unless it decomposes"]}, "SiO₂": {"r²SCAN+rVV10": ["doesn't stay", "doesn't stay", "doesn't stay"], "rev-vdW-DF2": ["doesn't stay", "doesn't stay", "doesn't stay"], "optB88-vdW": ["doesn't stay", "doesn't stay", "doesn't stay"], "HSE06-D3(BJ)": ["doesn't stay", "doesn't stay", "doesn't stay"], "ωB97M-V": ["reacts too slowly to stay", "doesn't stay", "doesn't stay"]}}, "log10_of_the_precursor's_uptake_on_Mo(110)_over_that_on_SiO₂": {"without the inhibitor": {"r²SCAN+rVV10": [0.0], "rev-vdW-DF2": [0.7, 1.5, 2.1], "optB88-vdW": [0.1, 0.8, 1.5]}}, "at_400_C": {"without the inhibitor": "By r²SCAN+rVV10, on Mo(110) the precursor is taken up by reacting (MoOF₄ → MoOF₃* + F*), at about 10^4 s⁻¹. On Mo(110) DFT didn't search for a barrier on the way to that path's start, so the rate may be too high. On SiO₂ the precursor is taken up by reacting (O–H* + MoOF₄ → O–MoOF₃* + HF), at about 10^4 s⁻¹. Its calculated uptake is within tenfold on the two by r²SCAN+rVV10 and optB88-vdW, but at least tenfold faster on Mo(110) by rev-vdW-DF2. It's over 1 s⁻¹ on both by all 3 methods."}}, "run_times": {"about": "Measured hours of all the calculations that this pair draws on, most of which other records share. A card is a GPU.", "programs": ["dft", "dft", "PET-MAD-S 1.6.0", "simple-dftd3 1.7"], "r²SCAN+rVV10": {"core_hours": 1343.41}, "rev-vdW-DF2": {"core_hours": 142.24}, "optB88-vdW": {"core_hours": 149.33}, "HSE06-D3(BJ)": {"core_hours": 0.27, "card_hours": 0.11}, "ωB97M-V": {"core_hours": 0.69, "card_hours": 0.22}, "searches, and other runs": {"core_hours": 568.0, "card_hours": 0.31}}}